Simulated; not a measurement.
{"title": "HBr splitting its H–Br bond, from starts over Ga and AsH, on bare In₀.₅Ga₀.₅As(110) (after 1 HBr)", "sort": "an anion's further protonation", "process": "chemical etching, by neutral molecules or atoms in a vacuum, with no ions, light or solvent", "equation": "*AsH + HBr(g) → Br (on 1 In) + *AsH–H", "notation": "A star marks an atom that is bound to the rest of the solid, a dot a dangling bond, and (g) one molecule or atom in the gas. A cation is written with every halogen that touches it, shared ones included, and without its other anions, so that isn't its valence.", "surface": "bare In₀.₅Ga₀.₅As(110). The surface had already been through *Ga + *As + HBr(g) → *Ga–Br + *As–H. Each earlier step gave the lowest such product that a search found, whatever its barrier.", "molecules": ["HBr, hydrogen bromide"], "series": [{"series": "A molecule parts over two of the surface's atoms (the etchant: HBr; the proton's relay: none; the earlier steps: 1 × HBr on one anion; the atoms to which its halves are drawn: a cation and AsH)", "what_changes": "the surface and its site", "here": "bare In₀.₅Ga₀.₅As(110); Ga and AsH"}, {"series": "A molecule parts over two of the surface's atoms (the etchant: HX; the proton's relay: none; the surface: bare In₀.₅Ga₀.₅As(110); the earlier steps: 1 × HX on one As; the atoms to which its halves are drawn: Ga and AsH)", "what_changes": "the halogen X", "here": "Br"}], "method": {"slab": "The slab was cut from the bulk crystal, with 5 atomic layers and a bare, relaxed back. The lowest 2 are held. For this record DFT relaxed all but the 24 held atoms of the slab's 62 (Ga₁₅In₁₅As₃₀HBr), in a periodic cell of 10.16 by 14.35 Å at 90° (1.46 nm²) that is 25 Å high. The cell's sides and the held atoms' places were set beforehand, with our DFT code, another plane-wave PAW code.", "dft": "Plane-wave PAW DFT in VASP 6.6.1, with a cutoff of 500 eV, a 2×2 mesh of k-points shifted from Γ by 0.5 and 0.5 of a step, Gaussian smearing of 0.01 eV and a dipole correction. Each gas is one molecule in a box, at the same cutoff. The PAW datasets are VASP's As_GW, As_d, Br_GW, Ga_d, H_GW and In_d, whose projectors are applied in real space on slabs. Of an element's two, the one with the d shell as valence is for its atoms in the bonds that the search named, those that leave, those bound to N, O or F before the step, and a gas's. Structures were converged on r²SCAN+rVV10's own forces, to 0.045 eV/Å unless a doubt says otherwise, by our optimiser, in which a learned potential only chooses the next point. A few later relaxations took BFGS steps instead. Each energy is then a single point from a fresh start, with its total moment held at a whole number. Where a closed shell on a slab had orbitals that polarise easily, or a narrow gap, a start with opposed moments was tried too, and a triplet if that won, if the gap was narrow or, in r²SCAN+rVV10, if one atom had filled and empty levels close together. A molecule with a small gap was tried at other total moments. Other methods began from r²SCAN+rVV10's moments, and on a slab kept an open shell's total. The lowest state is given, and that search can miss a lower one. The values in HSE06-D3(BJ), rev-vdW-DF2 and RPBE are such single points on r²SCAN+rVV10's structures, and not those methods' own minima or saddles. RPBE has no dispersion term, so can put a state that dispersion binds, as it does a large adsorbed molecule, far too high. Short launches in RPBE start each run, seed its spins, and print the charges of r²SCAN+rVV10's orbitals, which they then hold still. Their energies and forces, of which VASP can warn, aren't used. HSE06's exact exchange is on VASP's coarser grid (PRECFOCK = Fast), which by an estimate puts about 1% of such cases off by 0.02 to 0.05 eV, or over 10% of a small value.", "search": "Paths were searched with the potential PET-MAD (PET-MAD-S 1.6, learned from r²SCAN without spin), with D3(BJ) added. From 3 choices of reacting atoms it relaxed 96 poses with the bonds half made, tried to climb from 4 of them to saddles, and drove the bonds from 26 other starts, and found 3 paths, repeats included. The choices were of these sorts: over two bonded atoms; over two atoms that aren't bonded. 4 of the lowest paths were then tried in DFT. The record gives one that runs downhill from the gas if there is one, and otherwise the lowest, preferring those without side reactions. Each saddle has a negative curvature in DFT, and was followed down on both sides. A lower path, or another reaction altogether, may exist. Any barrier between the gas and the path's start wasn't searched for in DFT. Beside those counts, a second search from 24 new starts, with another learned potential, offered DFT two further paths.", "zero_point_terms": "They are harmonic, from the vibrations of 10 atoms at and around the reacting bonds, with all the others held. DFT's are from central differences of 0.03 Å, which soften the turning of an X–H, so that a free H₂'s or HF's reads up to about 200i cm⁻¹. "}, "known_errors": ["This sort of step hasn't been checked against measurements. Where 17 saddles from the same search were set against experiments, mostly for small molecules on silicon and metals, r²SCAN+rVV10's energy from the gas was off by 0.38 eV on average (70% of their mean size), and too low in 16. These checks, and any counts of repeated searches, are from calculations in our DFT code, another code. The quickest 26 of 28 steps that were searched afresh in both codes had the same sort of outcome, though in one a search found only a part of the path. Their r²SCAN+rVV10 barriers and other energies differed by a mean 0.018 eV (under 2%), and by at most 0.05 eV but for two reaction energies (0.13 and 0.28 eV), whose searches probably found different products. The other 2 weren't compared.", "In a random 44 steps with a whole barrier, a harder search from another seed moved that by a mean 0.04 eV (3%), and lowered no highest saddle by over 0.05 eV, but in two it found only a barrier 0.3 or 0.5 eV (5 or 48%) higher. Of eight with a partial or stray path, it lowered one by 1.05 eV (75% of those barriers' mean). Of 11 with no barrier, it gave a saddle in one. ", "Energies are electronic ones, extrapolated to no smearing, with no zero-point, thermal or entropy terms and no spin–orbit coupling. They hold for this slab and coverage, and the slab's size wasn't varied for this case.", "A surface that earlier steps prepared may not be in its lowest form. "], "doubts": ["The alloy is modelled as ordered, with alternate cube planes of In and Ga, so that the two alternate along the face's chains.", "Some of these results are doubtful; see the notes after them."], "reacting_bonds": {"mechanism_searched": "The molecule's Br is drawn towards Ga, but may end elsewhere. Its H goes to AsH.", "site_and_mechanism": "over two bonded atoms", "bonds_to_form": ["As49–H64"], "bonds_to_break": ["Br63–H64"], "pairs_that_the_search_drew_together": ["Ga44–Br63"], "bonds_free_to_break_or_stay": ["Ga44–As49"]}, "outcome": "One saddle was found on the path.", "values": [{"quantity": "barrier"}, {"quantity": "saddle's energy from the gas", "definition": "The energy of the saddle less that of the reactants apart. It's negative where the saddle lies below the gas's level.", "eV": {"r²SCAN+rVV10": 0.09, "HSE06-D3(BJ)": 0.13, "rev-vdW-DF2": 0.07, "RPBE": 0.64}, "agreement": "The slab's 3 methods with dispersion agree on the sign, and span 0.06 eV. RPBE, without dispersion, has the same sign as r²SCAN+rVV10.", "zero_point_term_to_add_eV": {"r²SCAN+rVV10": -0.06}}, {"quantity": "reverse barrier"}, {"quantity": "adsorption energy"}, {"quantity": "reaction energy", "definition": "The energy of the path's end less that of the reactants apart. It's negative where the step releases energy. The product is the minimum in which this path ends, and may not be the lowest.", "eV": {"r²SCAN+rVV10": -0.56, "HSE06-D3(BJ)": -0.61, "rev-vdW-DF2": -0.5, "RPBE": 0.07}, "agreement": "The slab's 3 methods with dispersion agree on the sign, and span 0.11 eV, or 20% of r²SCAN+rVV10's value. RPBE, without dispersion, has the opposite sign to r²SCAN+rVV10.", "zero_point_term_to_add_eV": {"r²SCAN+rVV10": 0.05}}, {"quantity": "reaction energy to the lowest product found", "definition": "The energy of the same bond's splitting, to the lowest product found, which another step's search on this surface had reached, and DFT relaxed again here. No path to that product was calculated. This case's series take this value. Its route or site: over two bonded atoms. In it Ga44 is bonded to As38, As35, As47 and Br63; As49 is bonded to H64, H62 and Ga55; Br63 is bonded to Ga44 and In52; H64 is bonded to As49. The lowest product also has In52–Br61 formed, and Ga44–As49, As49–In52 and Ga55–Br61 parted, which its energy includes.", "eV": {"r²SCAN+rVV10": -0.8, "HSE06-D3(BJ)": -0.78, "rev-vdW-DF2": -0.8, "RPBE": -0.37}, "agreement": "The slab's 3 methods with dispersion agree on the sign, and span 0.02 eV, or 3% of r²SCAN+rVV10's value. RPBE, without dispersion, has the same sign as r²SCAN+rVV10."}], "states": {"about": "All of these are r²SCAN+rVV10's, unless a key names another method. An atom's number is its place in the cell, and a bonded neighbour is any atom within about 1.3 times the sum of the covalent radii, which at a saddle can be a mere contact. Energies count from the surface before the step, with any arriving gas far away. An imaginary wavenumber is from DFT's curvature along a direction that the optimiser's model gave, so its size is roughly a lower limit. Stiff vibrations are the harmonic ones above 1300 cm⁻¹, of the atoms around the reacting bonds alone. A slab's gap and edges are those of the whole thin slab at its k-points, surface states and underside included, so they aren't the material's own. Those points omit Γ, so they can overstate even the slab's gap, and serve only to compare states. Where a molecule has no bound empty level, its LUMO is a state of its box. The dipole is the whole cell's, and is positive where its positive end is on top. Bader's charges are from VASP's smooth valence density, in basins that critic2 found, and in tests lay up to 0.23 e from those of our DFT code (about 6% of Si's, and 10% of H's). ", "in_order": [{"state": "the surface before the step", "is": "a minimum", "lengths_Å": {"Ga44–As49": 2.47}, "stiff_vibrations_per_cm": [2185], "bonded_neighbours_Å": {"Ga44": "As38 2.45, As47 2.46, As49 2.47, As35 2.47", "As49": "H62 1.51, Ga44 2.47, Ga55 2.54, In52 2.63"}, "bader_charges_e": {"Ga44": 0.73, "As49": -0.29}, "gap_eV": {"r²SCAN+rVV10": 1.64, "HSE06-D3(BJ)": 2.0}, "band_edges_from_the_vacuum_eV": {"r²SCAN+rVV10": {"highest_filled": -5.61, "lowest_empty": -3.97}, "HSE06-D3(BJ)": {"highest_filled": -5.78, "lowest_empty": -3.78}}, "dipole_e_Å": -0.19}, {"state": "the arriving gas", "is": "a molecule of HBr", "lengths_Å": {"Br63–H64": 1.42}, "stiff_vibrations_per_cm": [2650], "bonded_neighbours_Å": {"Br63": "H64 1.42", "H64": "Br63 1.42"}, "bader_charges_e": {"Br63": -0.13, "H64": 0.13}, "homo_lumo_gap_eV": {"r²SCAN+rVV10": 6.77, "HSE06-D3(BJ)": 7.31}}, {"state": "the adsorbed complex", "is": "a minimum off the path, the lowest that was found with the gas whole, which may lie at another site", "energy_eV": -0.72, "lengths_Å": {"Br63–H64": 1.56, "Br63–In53": 2.88, "H64–Br61": 1.97}, "stiff_vibrations_per_cm": [1343, 2184], "bonded_neighbours_Å": {"In53": "As58 2.60, As50 2.62, As38 2.63, Br63 2.88", "Br61": "Ga55 2.45", "Br63": "H64 1.56, In53 2.88", "H64": "Br63 1.56"}, "bader_charges_e": {"In53": 0.81, "Br61": -0.5, "Br63": -0.34, "H64": 0.27, "sum over the atoms from the gas": -0.07}, "gap_eV": {"r²SCAN+rVV10": 1.66, "HSE06-D3(BJ)": 2.01}, "dipole_e_Å": -0.06, "other_bonds_since_the_reactants": "In53–Br63 formed"}, {"state": "the path's start", "is": "a minimum", "energy_eV": -0.41, "lengths_Å": {"As49–H64": 2.95, "Br63–H64": 1.44, "Ga44–Br63": 4.94, "Ga44–As49": 2.48}, "other_bonds_since_the_reactants": "In53–Br63 formed"}, {"state": "the saddle", "is": "a saddle", "energy_eV": 0.09, "lengths_Å": {"As49–H64": 1.76, "Br63–H64": 1.82, "Ga44–Br63": 4.33, "Ga44–As49": 2.54}, "angles_deg": {"Br63–H64–As49": 163, "Ga44–As49–H64": 83}, "imaginary_wavenumber_per_cm": 395, "stiff_vibrations_per_cm": [2169], "bonded_neighbours_Å": {"Ga44": "As47 2.43, As38 2.44, As35 2.49, As49 2.54", "As49": "H62 1.51, H64 1.76, Ga44 2.54, Ga55 2.87, In52 2.69", "Br63": "H64 1.82, In53 2.72", "H64": "As49 1.76, Br63 1.82"}, "bader_charges_e": {"Ga44": 0.74, "As49": -0.26, "Br63": -0.44, "H64": 0.09, "sum over the atoms from the gas": -0.34}, "gap_eV": {"r²SCAN+rVV10": 1.55, "HSE06-D3(BJ)": 1.94}, "dipole_e_Å": -0.27, "other_bonds_since_the_reactants": "In53–Br63 formed"}, {"state": "the path's end", "is": "a minimum", "energy_eV": -0.56, "lengths_Å": {"As49–H64": 1.5, "Br63–H64": 3.1, "Ga44–Br63": 4.37, "Ga44–As49": 2.49}, "stiff_vibrations_per_cm": [2057, 2253], "bonded_neighbours_Å": {"Ga44": "As38 2.42, As47 2.44, As35 2.49, As49 2.49", "As49": "H64 1.50, H62 1.53, Ga44 2.49, In52 2.67", "Br63": "In53 2.58", "H64": "As49 1.50"}, "bader_charges_e": {"Ga44": 0.73, "As49": 0.19, "Br63": -0.6, "H64": -0.15, "sum over the atoms from the gas": -0.75}, "gap_eV": {"r²SCAN+rVV10": 1.59, "HSE06-D3(BJ)": 1.97}, "dipole_e_Å": -0.39, "other_bonds_since_the_reactants": "In53–Br63 formed, and As49–Ga55 parted"}]}, "structures": {"about": "Positions in Å of the reacting groups and the atoms that hold them, with the vacuum along +z. The minima and saddles are r²SCAN+rVV10's. The slab is periodic in its plane, so two bonded atoms may be printed a cell apart.", "the path's start": "As35 -0.70 2.26 10.52; As38 2.59 3.53 12.51; Ga44 0.14 3.52 12.48; As47 -0.73 5.81 12.65; As49 -0.88 2.32 14.39; In52 0.42 0.02 14.28; In53 3.66 5.03 14.38; Ga55 -3.43 2.41 14.59; H62 -0.37 3.10 15.59; Br63 2.62 3.42 16.75; H64 1.36 3.15 16.12", "the saddle": "As35 -0.70 2.27 10.55; As38 2.62 3.55 12.46; Ga44 0.18 3.63 12.44; As47 -0.75 5.87 12.66; As49 -0.69 2.38 14.47; In52 0.41 -0.07 14.38; In53 3.56 4.92 14.49; Ga55 -3.56 2.36 14.53; H62 -1.02 3.12 15.75; Br63 2.21 3.36 16.25; H64 0.88 2.81 15.13", "the path's end": "As35 -0.70 2.28 10.55; As38 2.67 3.60 12.48; Ga44 0.25 3.63 12.40; As47 -0.76 5.84 12.68; As49 -0.50 2.32 14.38; In52 0.52 -0.15 14.34; In53 3.45 4.92 14.63; Ga55 -3.97 2.40 14.60; H62 -1.93 2.03 13.93; Br63 2.21 3.39 16.30; H64 -0.81 3.07 15.64"}, "notes_on_the_results": {"doubts": ["Another proposed path, which might be lower, came to nothing in DFT. It reacted in another way first.", "One of the potential's lowest adsorbed complexes reacted as DFT relaxed it, by this step or another, so there may be a way with no barrier."]}, "run_times": ["search for the lowest product with the learned potential PET-MAD and D3(BJ), 2 runs (62 to 64 atoms): 163 to 229 s each on 16 vCPUs (AMD EPYC).", "r²SCAN+rVV10 relaxation in VASP, with the learned potential PET-MAD choosing the steps, 12 runs (60 to 64 atoms): 691 to 1,813 s each on 32 vCPUs (AMD EPYC, Intel Xeon).", "r²SCAN+rVV10 single point in VASP, after a rough start in RPBE, 16 runs (60 to 64 atoms): 657 to 1,972 s each on 32 vCPUs (AMD EPYC, Intel Xeon).", "r²SCAN+rVV10 relaxation of a molecule in VASP, with the learned potential PET-MAD choosing the steps (2 atoms): 61 s on 8 vCPUs (AMD EPYC).", "r²SCAN+rVV10 single point of a molecule in VASP, after a rough start in RPBE (2 atoms): 95 s on 8 vCPUs (AMD EPYC).", "relaxations with the learned potential PET-MAD and D3(BJ) (62 atoms): 80 s on 8 vCPUs (AMD EPYC).", "search for the step's paths with the learned potential PET-MAD and D3(BJ) (64 atoms): 2,811 s on 16 vCPUs (AMD EPYC).", "starts for a second search with the learned potential PET-MAD and D3(BJ) (64 atoms): 140 s on 8 vCPUs (AMD EPYC).", "searches for saddles and their ends with a learned potential, and not DFT (64 atoms): 128 s on one shared H100.", "single points on a second search's paths with the learned potential PET-MAD and D3(BJ) (64 atoms): 34 s on 4 vCPUs (AMD EPYC).", "r²SCAN+rVV10 search for saddles and their ends in VASP, with the learned potential PET-MAD choosing the steps (64 atoms): 22,454 s on 32 vCPUs (AMD EPYC).", "r²SCAN+rVV10 relaxation in VASP, by BFGS steps (64 atoms): 1,850 s on 32 vCPUs (AMD EPYC).", "rev-vdW-DF2 single point in VASP, after a rough start in RPBE, 5 runs (62 to 64 atoms): 949 to 1,348 s each on 32 vCPUs (AMD EPYC).", "RPBE single point in VASP, after a rough start in RPBE, 5 runs (62 to 64 atoms): 401 to 631 s each on 32 vCPUs (AMD EPYC, Intel Xeon).", "HSE06-D3(BJ) single point in VASP, after a rough start in RPBE, 5 runs (62 to 64 atoms): 1,847 to 3,151 s each on 32 vCPUs (AMD EPYC, Intel Xeon).", "rev-vdW-DF2 single point of a molecule in VASP, after a rough start in RPBE (2 atoms): 32 s on 8 vCPUs (AMD EPYC).", "RPBE single point of a molecule in VASP, after a rough start in RPBE (2 atoms): 15 s on 8 vCPUs (AMD EPYC).", "HSE06-D3(BJ) single point of a molecule in VASP, after a rough start in RPBE (2 atoms): 23 s on 8 vCPUs (AMD EPYC).", "r²SCAN+rVV10 force constants by finite differences in VASP, 4 runs (62 to 64 atoms): 7,120 to 15,167 s each on 32 vCPUs (AMD EPYC, Intel Xeon).", "r²SCAN+rVV10 force constants by finite differences in VASP (2 atoms): 238 s on 8 vCPUs (AMD EPYC)."]}